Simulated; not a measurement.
{"series": "Planar faults in B2 RuTi", "what_changes": "the fault or slip", "about": "These values are gathered from the members' own records, and the series may have further members that aren't given here. A pair of members is compared in the methods that have both. The methods disagree on it if two put it in opposite orders, each by more than any stated margin, and it's otherwise too close to tell if one is within that margin. Signs are counted likewise. A percentage is null where the mean size is within the margin. Agreement between methods doesn't show that they're right.", "quantities": [{"quantity": "the fault's energy, in mJ/m²", "methods_and_checks": ["r²SCAN relaxed a member in the DFT code, with plane waves and PAW, and any other functional is a single point on that structure, scaled to its own volume but for HSE06 and TASK. This method missed its check against measurements. On 15 faults in eight ordered metals the median error was 41% (57 mJ/m²), 13 were too high, seven of them twofold or more, and only 52 of 75 pairs were in the right order."], "members": [{"member": "antiphase boundary on (1 1 0), with a shift of 1/2[1 -1 1]", "r2SCAN": 1391.0, "PBEsol": 1296.0, "RPBE": 1207.0, "LDA": 1324.0}, {"member": "antiphase boundary on (1 1 2), with a shift of 1/2[1 1 -1]", "r2SCAN": 1468.0, "PBEsol": 1366.0, "RPBE": 1265.0, "LDA": 1393.0}], "agreement": {"margin": 2.0, "all methods": {"on_each_member's_sign": {"agree": 2, "disagree": 0}, "on_each_pair's_order": {"agree": 1, "disagree": 0}}, "PBEsol against r2SCAN": {"on_each_member's_sign": {"agree": 2, "disagree": 0}, "on_each_pair's_order": {"agree": 1, "disagree": 0}, "mean_difference": -98.5, "mean_absolute_difference_as_percent_of_the_mean_size": 6.9, "mean_absolute_difference_in_changes_between_members_as_percent_of_their_mean_size": 9.1}, "RPBE against r2SCAN": {"on_each_member's_sign": {"agree": 2, "disagree": 0}, "on_each_pair's_order": {"agree": 1, "disagree": 0}, "mean_difference": -194.0, "mean_absolute_difference_as_percent_of_the_mean_size": 13.5, "mean_absolute_difference_in_changes_between_members_as_percent_of_their_mean_size": 24.7}, "LDA against r2SCAN": {"on_each_member's_sign": {"agree": 2, "disagree": 0}, "on_each_pair's_order": {"agree": 1, "disagree": 0}, "mean_difference": -71.0, "mean_absolute_difference_as_percent_of_the_mean_size": 5.0, "mean_absolute_difference_in_changes_between_members_as_percent_of_their_mean_size": 10.4}}}]}